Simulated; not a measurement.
{"formula": "Sc2PtAg", "space_group": "P4/mmm", "property": "electric field gradients and quadrupole couplings", "method": {"name": "r²SCAN", "program": "dft", "known_error": "These runs use's own PAW data, which differ from the ground state's."}, "notes": ["The gradients are for atoms at rest. Vzz is the tensor's principal value of largest size. A coupling is the size of eQVzz/h, for the isotope's tabulated quadrupole moment Q (Stone, IAEA, INDC(NDS)-0833, 2021).", "Spin–orbit coupling is left out, which can move the gradients at and beside Pt. In our tests it moved some heavy elements' by next to nothing, and Bi's in Bi₂Se₃ by over half.", "We haven't compared a gradient at Pt with measurement, so the known error doesn't cover it."], "caution": "Some of these results are doubtful; see the notes after them.", "values": {"sites": {"Sc": {"Vzz_1e21_V_per_m2": 0.14, "asymmetry": 0.0, "isotope": "45Sc", "quadrupole_coupling_size_MHz": 0.735, "highest_NQR_line_MHz": 0.158}, "Pt": {"Vzz_1e21_V_per_m2": -4.75, "asymmetry": 0.0, "Vzz_axis": "along c"}, "Ag": {"Vzz_1e21_V_per_m2": 1.09, "asymmetry": 0.0}}}, "structure": {"cell": {"a": 3.337, "c": 6.749}, "sites": [["Sc", "2g", 0, 0, 0.2351], ["Pt", "1c", 0.5, 0.5, 0], ["Ag", "1d", 0.5, 0.5, 0.5]], "relaxed_in": "r²SCAN", "starting_structure": "a calculated one from the Alexandria database"}, "ground_state": {"method": "r²SCAN", "program": "dft", "energy_above_hull_meV_per_atom": 28, "magnetic_order": "none"}, "notes_on_the_results": {"notes": ["By Löwdin's projections in the DFT code, Pt's d orbitals hold 9.04 electrons, and dxy + dx²−y² − (dxz + dyz)/2 − dz² is +0.01, with z along the axis of Vzz. These counts move charge from anions to cations, so they compare only between sites with like neighbours, and to about 0.03 electron. A positive imbalance makes Vzz more positive, but uneven p orbitals, which aren't counted, often outweigh it.", "The gradient at Pt is what is left of large parts that cancel.", "At Sc and Ag, a coarser mesh of k-points may change the gradient by up to a quarter, or by 0.04 × 10²¹ V/m² where it is small.", "The remaining notes are on the crystal's structure and ground state.", "Another structure of this formula, one from the Materials Project in space group Fm-3m, lies 12 meV per atom below the crystal."]}, "run_times": {"this_property": ["r²SCAN single point with electric field gradients (4 atoms, 13,750 k-points): 52 s on 4 vCPUs (Intel Xeon).", "r²SCAN single point with electric field gradients on a coarser k-mesh as a check (4 atoms, 5,202 k-points): 36 s on 4 vCPUs (Intel Xeon).", "r²SCAN single point (4 atoms, 2,744 k-points): 21 s on 4 vCPUs (AMD EPYC).", "Together these used 7.3 vCPU-minutes."]}}